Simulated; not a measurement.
{"material": "amorphous Al₀.₈Si₀.₂O₁.₆ on 4H-SiC", "family": "amorphous insulators on GaN and silicon carbide", "design": {"channel": "4H-SiC", "host": "Al", "guest": "Si", "share": 0.2, "nitrogen": 0}, "what": "one periodic stack of amorphous Al₀.₈Si₀.₂O₁.₆ and 4H-SiC(0001), with two interfaces", "formula": "Al36C120H24O84Si129", "method": "Quenched from the melt with the learned potential PET-MAD, and partly relaxed in r²SCAN with the channel's inner planes held. The barriers use this stack's line-up, HSE06 edges for the channel, and dielectric-dependent PBE0 edges for the vibrating glass. The channel is two mirrored halves, whose backs are capped with hydrogen and face each other across a gap.", "check_against_measurements": {"summary": "Barriers for holes were compared with 18 photoemission values from three groups, mostly of simple oxides on GaN. A change of insulator within one group's values was 0.63 eV off, against 1.03 eV for predicting no change, but among the metal oxides alone it was hardly better than predicting no change. Barriers for electrons failed the same check (1.6 eV off, no better than no change), and oxynitrides, the interface's own dipole and the other properties are unchecked.", "properties": {"barrier for holes": {"bar": "missed, with an error in a change of 0.63 eV, where 0.5 was allowed and predicting no change gives 1.03", "least_change_taken_as_resolved": "0.65 eV"}}, "failed": {"barrier for electrons": "an error in a change of 1.63 eV, against a bar of 0.50 and 1.60 for predicting no change"}}, "known_limit": "Against 12 measured cases on GaN and SiC, ten of this method's conduction edges were within about 0.8 eV, as often high as low. MgO's was about 3 eV too low, and that of an oxide of Al and Ti 1.5 eV too high. So a change in the barrier for electrons between insulators was no better than predicting none.", "caveats": ["By our own rule, a cell is partly crystallised if its cations' strongest Bragg peak is over half a perfect crystal's. Glassy ones have 0.15 to 0.4 of it, and some lie between.", "The hybrid's gaps of these glasses can miss those of real films by about 2 eV either way. Silica's is 9.9 eV against a measured 8.9 (Afanas'ev and Stesmans, 2000), and MgO's barriers on GaN are 2.3 eV for holes and 0.1 for electrons, against a measured 1.2 and 2.8 (Supardan and colleagues, 2019)."], "against_photoemission": "This very pair wasn't compared. In the check's Al₂O₃ on 4H-SiC, the insulator's conduction edge over the channel's valence edge is 0.82 eV below one group's measured value, and the barrier for holes is 0.71 eV above one group's measured value. This design may miss by another amount.", "quench_ps": 13.8, "partly_crystallised": false, "strongest_bragg_peak_of_the_cations": 0.186, "barriers_ev": {"electrons": 1.202, "holes": 3.194}, "r2scan_gap_at_one_k_point_ev": 2.94, "largest_force_left_ev_angstrom": 0.038, "structure_from_learned_potential": {"lattice_angstrom": [[9.228, 5.328, 0.0], [-9.228, 5.328, 0.0], [0.0, 0.0, 44.771]], "sites_fractional": [["Si", 0.0048, 0.5017, 0.6139], ["Si", 0.1667, 0.8383, 0.6119], ["Si", 0.0052, 0.0088, 0.6127], ["Si", 0.1662, 0.3325, 0.6122], ["Si", 0.3321, 0.6713, 0.6119], ["Si", 0.333, 0.1718, 0.6136], ["Si", 0.4997, 0.5046, 0.6113], ["Si", 0.6687, 0.8397, 0.6121], ["Si", 0.4991, 0.0007, 0.6103], ["Si", 0.6628, 0.3269, 0.6148], ["Si", 0.8317, 0.6755, 0.614], ["Si", 0.8374, 0.1686, 0.6111], ["C", 0.1666, 0.6714, 0.5981], ["C", 0.3332, 0.0043, 0.5982], ["C", 0.1694, 0.1709, 0.5975], ["C", 0.3311, 0.5031, 0.5986], ["C", 0.4993, 0.8341, 0.5979], ["C", 0.5013, 0.3362, 0.5992], ["C", 0.6667, 0.671, 0.5982], ["C", 0.8364, 0.0016, 0.5974], ["C", 0.6674, 0.1666, 0.5978], ["C", 0.8327, 0.5024, 0.6022], ["C", 0.0004, 0.8375, 0.5991], ["C", 0.0023, 0.3364, 0.5978], ["Si", 0.1665, 0.6674, 0.556], ["Si", 0.333, 0.0009, 0.5559], ["Si", 0.167, 0.1675, 0.5558], ["Si", 0.3324, 0.5003, 0.556], ["Si", 0.4998, 0.8332, 0.5557], ["Si", 0.5002, 0.3335, 0.5566], ["Si", 0.6671, 0.6675, 0.556], ["Si", 0.8341, 0.0002, 0.5558], ["Si", 0.6668, 0.1668, 0.5559], ["Si", 0.8329, 0.5003, 0.5575], ["Si", 0.9998, 0.8339, 0.5563], ["Si", 0.0006, 0.3339, 0.556], ["C", 0.1667, 0.5, 0.5419], ["C", 0.3333, 0.8333, 0.5419], ["C", 0.1667, 1.0, 0.5419], ["C", 0.3333, 0.3333, 0.5419], ["C", 0.5, 0.6667, 0.5419], ["C", 0.5, 0.1667, 0.5419], ["C", 0.6667, 0.5, 0.5419], ["C", 0.8333, 0.8333, 0.5419], ["C", 0.6667, 1.0, 0.5419], ["C", 0.8333, 0.3333, 0.5419], ["C", 0.0, 0.6667, 0.5419], ["C", 0.0, 0.1667, 0.5419], ["Si", 0.1667, 0.5, 0.4996], ["Si", 0.3333, 0.8333, 0.4996], ["Si", 0.1667, 1.0, 0.4996], ["Si", 0.3333, 0.3333, 0.4996], ["Si", 0.5, 0.6667, 0.4996], ["Si", 0.5, 0.1667, 0.4996], ["Si", 0.6667, 0.5, 0.4996], ["Si", 0.8333, 0.8333, 0.4996], ["Si", 0.6667, 1.0, 0.4996], ["Si", 0.8333, 0.3333, 0.4996], ["Si", 0.0, 0.6667, 0.4996], ["Si", 0.0, 0.1667, 0.4996], ["C", 0.1667, 0.6667, 0.4855], ["C", 0.3333, 0.0, 0.4855], ["C", 0.1667, 0.1667, 0.4855], ["C", 0.3333, 0.5, 0.4855], ["C", 0.5, 0.8333, 0.4855], ["C", 0.5, 0.3333, 0.4855], ["C", 0.6667, 0.6667, 0.4855], ["C", 0.8333, 0.0, 0.4855], ["C", 0.6667, 0.1667, 0.4855], ["C", 0.8333, 0.5, 0.4855], ["C", 0.0, 0.8333, 0.4855], ["C", 0.0, 0.3333, 0.4855], ["Si", 0.1667, 0.6667, 0.4434], ["Si", 0.3333, 0.0, 0.4434], ["Si", 0.1667, 0.1667, 0.4434], ["Si", 0.3333, 0.5, 0.4434], ["Si", 0.5, 0.8333, 0.4434], ["Si", 0.5, 0.3333, 0.4434], ["Si", 0.6667, 0.6667, 0.4434], ["Si", 0.8333, 0.0, 0.4434], ["Si", 0.6667, 0.1667, 0.4434], ["Si", 0.8333, 0.5, 0.4434], ["Si", 0.0, 0.8333, 0.4434], ["Si", 0.0, 0.3333, 0.4434], ["C", 1.0, 0.5, 0.4294], ["C", 0.1667, 0.8333, 0.4294], ["C", 0.0, 0.0, 0.4294], ["C", 0.1667, 0.3333, 0.4294], ["C", 0.3333, 0.6667, 0.4294], ["C", 0.3333, 0.1667, 0.4294], ["C", 0.5, 0.5, 0.4294], ["C", 0.6667, 0.8333, 0.4294], ["C", 0.5, 1.0, 0.4294], ["C", 0.6667, 0.3333, 0.4294], ["C", 0.8333, 0.6667, 0.4294], ["C", 0.8333, 0.1667, 0.4294], ["Si", 1.0, 0.5, 0.3871], ["Si", 0.1667, 0.8333, 0.3871], ["Si", 0.0, 0.0, 0.3871], ["Si", 0.1667, 0.3333, 0.3871], ["Si", 0.3333, 0.6667, 0.3871], ["Si", 0.3333, 0.1667, 0.3871], ["Si", 0.5, 0.5, 0.3871], ["Si", 0.6667, 0.8333, 0.3871], ["Si", 0.5, 1.0, 0.3871], ["Si", 0.6667, 0.3333, 0.3871], ["Si", 0.8333, 0.6667, 0.3871], ["Si", 0.8333, 0.1667, 0.3871], ["C", 0.1667, 0.6667, 0.3731], ["C", 0.3333, 0.0, 0.3731], ["C", 0.1667, 0.1667, 0.3731], ["C", 0.3333, 0.5, 0.3731], ["C", 0.5, 0.8333, 0.3731], ["C", 0.5, 0.3333, 0.3731], ["C", 0.6667, 0.6667, 0.3731], ["C", 0.8333, 0.0, 0.3731], ["C", 0.6667, 0.1667, 0.3731], ["C", 0.8333, 0.5, 0.3731], ["C", 0.0, 0.8333, 0.3731], ["C", 0.0, 0.3333, 0.3731], ["H", 0.1667, 0.6667, 0.3492], ["H", 0.3333, 0.0, 0.3492], ["H", 0.1667, 0.1667, 0.3492], ["H", 0.3333, 0.5, 0.3492], ["H", 0.5, 0.8333, 0.3492], ["H", 0.5, 0.3333, 0.3492], ["H", 0.6667, 0.6667, 0.3492], ["H", 0.8333, 0.0, 0.3492], ["H", 0.6667, 0.1667, 0.3492], ["H", 0.8333, 0.5, 0.3492], ["H", 0.0, 0.8333, 0.3492], ["H", 0.0, 0.3333, 0.3492], ["Si", 0.0051, 0.5111, 0.9968], ["Si", 0.1687, 0.8355, 0.0009], ["Si", 0.0011, 0.0063, 0.9982], ["Si", 0.166, 0.3356, 0.0001], ["Si", 0.3399, 0.6675, 0.0004], ["Si", 0.3338, 0.1659, 0.0009], ["Si", 0.4956, 0.4959, 0.0018], ["Si", 0.6688, 0.8413, 0.9998], ["Si", 0.4999, 0.0003, 0.0017], ["Si", 0.6658, 0.3381, 0.9987], ["Si", 0.8315, 0.671, 0.9986], ["Si", 0.8327, 0.1694, 0.0007], ["C", 0.1717, 0.6695, 0.0135], ["C", 0.3342, 0.0009, 0.015], ["C", 0.1679, 0.1689, 0.0138], ["C", 0.3317, 0.4997, 0.0149], ["C", 0.5012, 0.8354, 0.0148], ["C", 0.4997, 0.3331, 0.0148], ["C", 0.6635, 0.6689, 0.013], ["C", 0.8356, 0.0041, 0.0144], ["C", 0.6666, 0.1698, 0.0135], ["C", 0.8348, 0.5041, 0.0123], ["C", 0.0005, 0.8374, 0.0127], ["C", 0.999, 0.3386, 0.0127], ["Si", 0.1674, 0.6666, 0.0559], ["Si", 0.3333, 0.9999, 0.0568], ["Si", 0.1666, 0.1668, 0.056], ["Si", 0.3327, 0.4997, 0.0567], ["Si", 0.5, 0.8334, 0.0566], ["Si", 0.5, 0.3333, 0.0566], ["Si", 0.6663, 0.6673, 0.0558], ["Si", 0.834, 0.0006, 0.0563], ["Si", 0.667, 0.1676, 0.0562], ["Si", 0.8339, 0.5007, 0.0552], ["Si", 0.9998, 0.8342, 0.0556], ["Si", 0.9996, 0.3347, 0.0556], ["C", 0.1667, 0.5, 0.0702], ["C", 0.3333, 0.8333, 0.0702], ["C", 0.1667, 1.0, 0.0702], ["C", 0.3333, 0.3333, 0.0702], ["C", 0.5, 0.6667, 0.0702], ["C", 0.5, 0.1667, 0.0702], ["C", 0.6667, 0.5, 0.0702], ["C", 0.8333, 0.8333, 0.0702], ["C", 0.6667, 1.0, 0.0702], ["C", 0.8333, 0.3333, 0.0702], ["C", 0.0, 0.6667, 0.0702], ["C", 0.0, 0.1667, 0.0702], ["Si", 0.1667, 0.5, 0.1125], ["Si", 0.3333, 0.8333, 0.1125], ["Si", 0.1667, 1.0, 0.1125], ["Si", 0.3333, 0.3333, 0.1125], ["Si", 0.5, 0.6667, 0.1125], ["Si", 0.5, 0.1667, 0.1125], ["Si", 0.6667, 0.5, 0.1125], ["Si", 0.8333, 0.8333, 0.1125], ["Si", 0.6667, 1.0, 0.1125], ["Si", 0.8333, 0.3333, 0.1125], ["Si", 0.0, 0.6667, 0.1125], ["Si", 0.0, 0.1667, 0.1125], ["C", 0.1667, 0.6667, 0.1266], ["C", 0.3333, 0.0, 0.1266], ["C", 0.1667, 0.1667, 0.1266], ["C", 0.3333, 0.5, 0.1266], ["C", 0.5, 0.8333, 0.1266], ["C", 0.5, 0.3333, 0.1266], ["C", 0.6667, 0.6667, 0.1266], ["C", 0.8333, 0.0, 0.1266], ["C", 0.6667, 0.1667, 0.1266], ["C", 0.8333, 0.5, 0.1266], ["C", 0.0, 0.8333, 0.1266], ["C", 0.0, 0.3333, 0.1266], ["Si", 0.1667, 0.6667, 0.1687], ["Si", 0.3333, 0.0, 0.1687], ["Si", 0.1667, 0.1667, 0.1687], ["Si", 0.3333, 0.5, 0.1687], ["Si", 0.5, 0.8333, 0.1687], ["Si", 0.5, 0.3333, 0.1687], ["Si", 0.6667, 0.6667, 0.1687], ["Si", 0.8333, 0.0, 0.1687], ["Si", 0.6667, 0.1667, 0.1687], ["Si", 0.8333, 0.5, 0.1687], ["Si", 0.0, 0.8333, 0.1687], ["Si", 0.0, 0.3333, 0.1687], ["C", 1.0, 0.5, 0.1827], ["C", 0.1667, 0.8333, 0.1827], ["C", 0.0, 0.0, 0.1827], ["C", 0.1667, 0.3333, 0.1827], ["C", 0.3333, 0.6667, 0.1827], ["C", 0.3333, 0.1667, 0.1827], ["C", 0.5, 0.5, 0.1827], ["C", 0.6667, 0.8333, 0.1827], ["C", 0.5, 1.0, 0.1827], ["C", 0.6667, 0.3333, 0.1827], ["C", 0.8333, 0.6667, 0.1827], ["C", 0.8333, 0.1667, 0.1827], ["Si", 1.0, 0.5, 0.225], ["Si", 0.1667, 0.8333, 0.225], ["Si", 0.0, 0.0, 0.225], ["Si", 0.1667, 0.3333, 0.225], ["Si", 0.3333, 0.6667, 0.225], ["Si", 0.3333, 0.1667, 0.225], ["Si", 0.5, 0.5, 0.225], ["Si", 0.6667, 0.8333, 0.225], ["Si", 0.5, 1.0, 0.225], ["Si", 0.6667, 0.3333, 0.225], ["Si", 0.8333, 0.6667, 0.225], ["Si", 0.8333, 0.1667, 0.225], ["C", 0.1667, 0.6667, 0.239], ["C", 0.3333, 0.0, 0.239], ["C", 0.1667, 0.1667, 0.239], ["C", 0.3333, 0.5, 0.239], ["C", 0.5, 0.8333, 0.239], ["C", 0.5, 0.3333, 0.239], ["C", 0.6667, 0.6667, 0.239], ["C", 0.8333, 0.0, 0.239], ["C", 0.6667, 0.1667, 0.239], ["C", 0.8333, 0.5, 0.239], ["C", 0.0, 0.8333, 0.239], ["C", 0.0, 0.3333, 0.239], ["H", 0.1667, 0.6667, 0.2629], ["H", 0.3333, 0.0, 0.2629], ["H", 0.1667, 0.1667, 0.2629], ["H", 0.3333, 0.5, 0.2629], ["H", 0.5, 0.8333, 0.2629], ["H", 0.5, 0.3333, 0.2629], ["H", 0.6667, 0.6667, 0.2629], ["H", 0.8333, 0.0, 0.2629], ["H", 0.6667, 0.1667, 0.2629], ["H", 0.8333, 0.5, 0.2629], ["H", 0.0, 0.8333, 0.2629], ["H", 0.0, 0.3333, 0.2629], ["O", 0.4564, 0.1228, 0.9187], ["O", 0.1383, 0.0504, 0.768], ["O", 0.633, 0.4081, 0.8558], ["O", 0.8076, 0.1286, 0.7936], ["O", 0.5983, 0.2383, 0.7095], ["Al", 0.8573, 0.1093, 0.8318], ["Si", 0.0311, 0.8942, 0.8948], ["O", 0.3208, 0.1726, 0.6498], ["O", 0.7893, 0.7253, 0.8232], ["Al", 0.7012, 0.7189, 0.7876], ["O", 0.6736, 0.8559, 0.6483], ["O", 0.9995, 0.0314, 0.962], ["O", 0.0868, 0.4339, 0.7037], ["Al", 0.7977, 0.7115, 0.9269], ["O", 0.0673, 0.7487, 0.7988], ["O", 0.2721, 0.313, 0.8022], ["Al", 0.6227, 0.9758, 0.7856], ["O", 0.3453, 0.1518, 0.9643], ["O", 0.8336, 0.2972, 0.7475], ["O", 0.2851, 0.938, 0.7498], ["O", 0.8249, 0.6825, 0.9632], ["O", 0.5686, 0.5358, 0.7983], ["Si", 0.4166, 0.1496, 0.8292], ["Al", 0.5414, 0.5277, 0.8956], ["O", 0.0266, 0.5445, 0.9611], ["Al", 0.2099, 0.2747, 0.8398], ["O", 0.995, 0.6159, 0.7475], ["Al", 0.3739, 0.1585, 0.8877], ["O", 0.2954, 0.7069, 0.7972], ["O", 0.6996, 0.086, 0.6936], ["O", 0.1783, 0.7328, 0.697], ["O", 0.4789, 0.1071, 0.8594], ["O", 0.1737, 0.331, 0.6499], ["Al", 0.1087, 0.1772, 0.7869], ["O", 0.5869, 0.7946, 0.7814], ["O", 0.5961, 0.6634, 0.9257], ["O", 0.8479, 0.9269, 0.6931], ["O", 0.4789, 0.3828, 0.695], ["O", 0.191, 0.385, 0.8636], ["Al", 0.3853, 0.6581, 0.7663], ["O", 0.3169, 0.1981, 0.851], ["O", 0.1768, 0.8446, 0.6497], ["O", 0.8616, 0.868, 0.901], ["O", 0.0329, 0.1424, 0.8239], ["O", 0.73, 0.5598, 0.9023], ["Al", 0.164, 0.4285, 0.8989], ["O", 0.9931, 0.8616, 0.8587], ["Al", 0.0206, 0.7316, 0.8382], ["Al", 0.2237, 0.4132, 0.727], ["Al", 0.6004, 0.0056, 0.8603], ["O", 0.8321, 0.711, 0.6503], ["O", 0.3399, 0.5243, 0.6938], ["Al", 0.8468, 0.642, 0.7391], ["O", 0.154, 0.3313, 0.9638], ["O", 0.4528, 0.3407, 0.906], ["Al", 0.1752, 0.4854, 0.668], ["O", 0.7865, 0.1833, 0.8565], ["Al", 0.4346, 0.375, 0.7803], ["O", 0.3685, 0.6596, 0.9636], ["Al", 0.1128, 0.6868, 0.9341], ["Al", 0.1867, 0.9224, 0.7825], ["Al", 0.1738, 0.157, 0.6719], ["Al", 0.6416, 0.5469, 0.8338], ["Si", 0.4864, 0.5278, 0.6825], ["O", 0.4826, 0.9849, 0.6475], ["O", 0.1889, 0.5532, 0.7526], ["Al", 0.0029, 0.1869, 0.9471], ["O", 0.635, 0.66, 0.6954], ["Al", 0.7836, 0.0141, 0.6701], ["O", 0.5017, 0.9965, 0.964], ["Al", 0.0979, 0.6043, 0.7819], ["Al", 0.229, 0.1143, 0.7313], ["Al", 0.3526, 0.8384, 0.8274], ["Si", 0.4137, 0.923, 0.7334], ["Al", 0.342, 0.9819, 0.9429], ["O", 0.4678, 0.4719, 0.9649], ["O", 0.8015, 0.3667, 0.8992], ["O", 0.8277, 0.1583, 0.9625], ["O", 0.8288, 0.7621, 0.7611], ["Si", 0.549, 0.3485, 0.7229], ["O", 0.1872, 0.8441, 0.9644], ["O", 0.6025, 0.6389, 0.8633], ["O", 0.4973, 0.5216, 0.6472], ["O", 0.8457, 0.1633, 0.6468], ["Si", 0.9221, 0.2898, 0.775], ["O", 0.1441, 0.5823, 0.9026], ["Al", 0.8254, 0.2213, 0.895], ["O", 0.321, 0.6768, 0.6498], ["O", 0.1902, 0.2388, 0.7114], ["Si", 0.4397, 0.5832, 0.9436], ["O", 0.903, 0.5723, 0.8557], ["O", 0.0234, 0.0293, 0.649], ["O", 0.4396, 0.8285, 0.8644], ["O", 0.3447, 0.506, 0.914], ["O", 0.9087, 0.7252, 0.7021], ["O", 0.4214, 0.9698, 0.6985], ["O", 0.2879, 0.8341, 0.9179], ["O", 0.0479, 0.2587, 0.7623], ["Si", 0.775, 0.4705, 0.878], ["O", 0.4108, 0.2543, 0.7463], ["Al", 0.495, 0.2804, 0.9403], ["O", 0.5717, 0.0371, 0.7521], ["Al", 0.1019, 0.5858, 0.7218], ["O", 0.1688, 0.0074, 0.6986], ["O", 0.1919, 0.7662, 0.8515], ["O", 0.0041, 0.7555, 0.9156], ["O", 0.0361, 0.5019, 0.6491], ["O", 0.3035, 0.9886, 0.8138], ["Al", 0.0872, 0.8282, 0.6857], ["Al", 0.2742, 0.7479, 0.8842], ["Al", 0.6591, 0.007, 0.945], ["O", 0.6818, 0.0483, 0.9068], ["O", 0.6413, 0.2866, 0.6502], ["O", 0.668, 0.8673, 0.9639], ["O", 0.9829, 0.4276, 0.7968], ["O", 0.1842, 0.0368, 0.9001], ["O", 0.9989, 0.2599, 0.9113], ["O", 0.3793, 0.4869, 0.7553], ["Al", 0.3285, 0.8328, 0.6686], ["O", 0.6792, 0.4789, 0.7399], ["O", 0.647, 0.3375, 0.9628], ["Si", 0.7953, 0.765, 0.6822], ["O", 0.4137, 0.776, 0.7362], ["Al", 0.7008, 0.1699, 0.7264], ["Al", 0.7859, 0.8096, 0.8595], ["Al", 0.5747, 0.1349, 0.674], ["O", 0.7436, 0.9398, 0.8477], ["O", 0.5403, 0.9776, 0.8187], ["O", 0.4923, 0.264, 0.8033]]}, "structure_after_r2scan": {"lattice_angstrom": [[9.228, 5.328, 0.0], [-9.228, 5.328, 0.0], [0.0, 0.0, 44.771]], "sites_fractional": [["Si", 0.0051, 0.4994, 0.6138], ["Si", 0.1682, 0.8347, 0.6127], ["Si", 0.0009, 0.0088, 0.6122], ["Si", 0.1662, 0.3309, 0.6119], ["Si", 0.3331, 0.6682, 0.6117], ["Si", 0.3303, 0.1669, 0.6131], ["Si", 0.4998, 0.5012, 0.6112], ["Si", 0.6681, 0.8357, 0.6119], ["Si", 0.4997, 0.0001, 0.6108], ["Si", 0.6664, 0.3298, 0.6136], ["Si", 0.8324, 0.6715, 0.6138], ["Si", 0.8308, 0.1658, 0.61], ["C", 0.167, 0.6688, 0.5981], ["C", 0.3329, 0.001, 0.5985], ["C", 0.1673, 0.1681, 0.5973], ["C", 0.3319, 0.5008, 0.5983], ["C", 0.4998, 0.833, 0.5981], ["C", 0.5001, 0.3332, 0.5992], ["C", 0.667, 0.6679, 0.5982], ["C", 0.8338, 0.0007, 0.597], ["C", 0.6649, 0.1661, 0.5969], ["C", 0.8351, 0.5025, 0.6012], ["C", 0.0013, 0.8376, 0.6002], ["C", 0.9998, 0.3323, 0.598], ["Si", 0.1666, 0.667, 0.5561], ["Si", 0.3331, 0.0002, 0.5561], ["Si", 0.1665, 0.1669, 0.5557], ["Si", 0.3326, 0.5001, 0.5559], ["Si", 0.4998, 0.833, 0.5558], ["Si", 0.5, 0.3328, 0.5565], ["Si", 0.6671, 0.6669, 0.556], ["Si", 0.8337, 0.0, 0.5555], ["Si", 0.666, 0.1665, 0.5554], ["Si", 0.8336, 0.5005, 0.5572], ["Si", 0.0004, 0.8342, 0.5566], ["Si", 0.0001, 0.3331, 0.5559], ["C", 0.1667, 0.5, 0.5419], ["C", 0.3333, 0.8333, 0.5419], ["C", 0.1667, 1.0, 0.5419], ["C", 0.3333, 0.3333, 0.5419], ["C", 0.5, 0.6667, 0.5419], ["C", 0.5, 0.1667, 0.5419], ["C", 0.6667, 0.5, 0.5419], ["C", 0.8333, 0.8333, 0.5419], ["C", 0.6667, 1.0, 0.5419], ["C", 0.8333, 0.3333, 0.5419], ["C", 0.0, 0.6667, 0.5419], ["C", 0.0, 0.1667, 0.5419], ["Si", 0.1667, 0.5, 0.4996], ["Si", 0.3333, 0.8333, 0.4996], ["Si", 0.1667, 1.0, 0.4996], ["Si", 0.3333, 0.3333, 0.4996], ["Si", 0.5, 0.6667, 0.4996], ["Si", 0.5, 0.1667, 0.4996], ["Si", 0.6667, 0.5, 0.4996], ["Si", 0.8333, 0.8333, 0.4996], ["Si", 0.6667, 1.0, 0.4996], ["Si", 0.8333, 0.3333, 0.4996], ["Si", 0.0, 0.6667, 0.4996], ["Si", 0.0, 0.1667, 0.4996], ["C", 0.1667, 0.6667, 0.4855], ["C", 0.3333, 0.0, 0.4855], ["C", 0.1667, 0.1667, 0.4855], ["C", 0.3333, 0.5, 0.4855], ["C", 0.5, 0.8333, 0.4855], ["C", 0.5, 0.3333, 0.4855], ["C", 0.6667, 0.6667, 0.4855], ["C", 0.8333, 0.0, 0.4855], ["C", 0.6667, 0.1667, 0.4855], ["C", 0.8333, 0.5, 0.4855], ["C", 0.0, 0.8333, 0.4855], ["C", 0.0, 0.3333, 0.4855], ["Si", 0.1667, 0.6667, 0.4434], ["Si", 0.3333, 0.0, 0.4434], ["Si", 0.1667, 0.1667, 0.4434], ["Si", 0.3333, 0.5, 0.4434], ["Si", 0.5, 0.8333, 0.4434], ["Si", 0.5, 0.3333, 0.4434], ["Si", 0.6667, 0.6667, 0.4434], ["Si", 0.8333, 0.0, 0.4434], ["Si", 0.6667, 0.1667, 0.4434], ["Si", 0.8333, 0.5, 0.4434], ["Si", 0.0, 0.8333, 0.4434], ["Si", 0.0, 0.3333, 0.4434], ["C", 1.0, 0.5, 0.4294], ["C", 0.1667, 0.8333, 0.4294], ["C", 0.0, 0.0, 0.4294], ["C", 0.1667, 0.3333, 0.4294], ["C", 0.3333, 0.6667, 0.4294], ["C", 0.3333, 0.1667, 0.4294], ["C", 0.5, 0.5, 0.4294], ["C", 0.6667, 0.8333, 0.4294], ["C", 0.5, 1.0, 0.4294], ["C", 0.6667, 0.3333, 0.4294], ["C", 0.8333, 0.6667, 0.4294], ["C", 0.8333, 0.1667, 0.4294], ["Si", 1.0, 0.5, 0.3871], ["Si", 0.1667, 0.8333, 0.3871], ["Si", 0.0, 0.0, 0.3871], ["Si", 0.1667, 0.3333, 0.3871], ["Si", 0.3333, 0.6667, 0.3871], ["Si", 0.3333, 0.1667, 0.3871], ["Si", 0.5, 0.5, 0.3871], ["Si", 0.6667, 0.8333, 0.3871], ["Si", 0.5, 1.0, 0.3871], ["Si", 0.6667, 0.3333, 0.3871], ["Si", 0.8333, 0.6667, 0.3871], ["Si", 0.8333, 0.1667, 0.3871], ["C", 0.1667, 0.6667, 0.3731], ["C", 0.3333, 0.0, 0.3731], ["C", 0.1667, 0.1667, 0.3731], ["C", 0.3333, 0.5, 0.3731], ["C", 0.5, 0.8333, 0.3731], ["C", 0.5, 0.3333, 0.3731], ["C", 0.6667, 0.6667, 0.3731], ["C", 0.8333, 0.0, 0.3731], ["C", 0.6667, 0.1667, 0.3731], ["C", 0.8333, 0.5, 0.3731], ["C", 0.0, 0.8333, 0.3731], ["C", 0.0, 0.3333, 0.3731], ["H", 0.1667, 0.6667, 0.3492], ["H", 0.3333, 0.0, 0.3492], ["H", 0.1667, 0.1667, 0.3492], ["H", 0.3333, 0.5, 0.3492], ["H", 0.5, 0.8333, 0.3492], ["H", 0.5, 0.3333, 0.3492], ["H", 0.6667, 0.6667, 0.3492], ["H", 0.8333, 0.0, 0.3492], ["H", 0.6667, 0.1667, 0.3492], ["H", 0.8333, 0.5, 0.3492], ["H", 0.0, 0.8333, 0.3492], ["H", 0.0, 0.3333, 0.3492], ["Si", 0.0032, 0.5054, 0.9974], ["Si", 0.167, 0.8309, 0.0007], ["Si", 0.9999, 0.0016, 0.9984], ["Si", 0.165, 0.3317, 0.9998], ["Si", 0.3391, 0.6636, 0.0002], ["Si", 0.3333, 0.1619, 0.0004], ["Si", 0.4952, 0.4928, 0.002], ["Si", 0.6676, 0.8358, 0.0001], ["Si", 0.4989, 0.9959, 0.0018], ["Si", 0.6645, 0.3338, 0.9985], ["Si", 0.8306, 0.6666, 0.9986], ["Si", 0.831, 0.1648, 0.0007], ["C", 0.1708, 0.6657, 0.0134], ["C", 0.3329, 0.997, 0.0147], ["C", 0.1677, 0.1656, 0.0135], ["C", 0.3306, 0.4963, 0.0148], ["C", 0.5001, 0.8314, 0.0148], ["C", 0.4988, 0.3296, 0.0146], ["C", 0.6635, 0.6652, 0.0133], ["C", 0.8344, 0.0003, 0.0144], ["C", 0.6655, 0.1663, 0.0133], ["C", 0.8334, 0.5, 0.0123], ["C", 0.9995, 0.8334, 0.0127], ["C", 0.9978, 0.3342, 0.0127], ["Si", 0.1675, 0.6662, 0.0559], ["Si", 0.3331, 0.9993, 0.0566], ["Si", 0.1669, 0.1663, 0.0559], ["Si", 0.3322, 0.4991, 0.0566], ["Si", 0.4996, 0.8326, 0.0566], ["Si", 0.4998, 0.3325, 0.0564], ["Si", 0.6662, 0.6666, 0.0559], ["Si", 0.8338, 1.0, 0.0563], ["Si", 0.6668, 0.167, 0.0561], ["Si", 0.8334, 0.4998, 0.0552], ["Si", 0.9997, 0.8336, 0.0556], ["Si", 0.9993, 0.3337, 0.0556], ["C", 0.1667, 0.5, 0.0702], ["C", 0.3333, 0.8333, 0.0702], ["C", 0.1667, 1.0, 0.0702], ["C", 0.3333, 0.3333, 0.0702], ["C", 0.5, 0.6667, 0.0702], ["C", 0.5, 0.1667, 0.0702], ["C", 0.6667, 0.5, 0.0702], ["C", 0.8333, 0.8333, 0.0702], ["C", 0.6667, 1.0, 0.0702], ["C", 0.8333, 0.3333, 0.0702], ["C", 0.0, 0.6667, 0.0702], ["C", 0.0, 0.1667, 0.0702], ["Si", 0.1667, 0.5, 0.1125], ["Si", 0.3333, 0.8333, 0.1125], ["Si", 0.1667, 1.0, 0.1125], ["Si", 0.3333, 0.3333, 0.1125], ["Si", 0.5, 0.6667, 0.1125], ["Si", 0.5, 0.1667, 0.1125], ["Si", 0.6667, 0.5, 0.1125], ["Si", 0.8333, 0.8333, 0.1125], ["Si", 0.6667, 1.0, 0.1125], ["Si", 0.8333, 0.3333, 0.1125], ["Si", 0.0, 0.6667, 0.1125], ["Si", 0.0, 0.1667, 0.1125], ["C", 0.1667, 0.6667, 0.1266], ["C", 0.3333, 0.0, 0.1266], ["C", 0.1667, 0.1667, 0.1266], ["C", 0.3333, 0.5, 0.1266], ["C", 0.5, 0.8333, 0.1266], ["C", 0.5, 0.3333, 0.1266], ["C", 0.6667, 0.6667, 0.1266], ["C", 0.8333, 0.0, 0.1266], ["C", 0.6667, 0.1667, 0.1266], ["C", 0.8333, 0.5, 0.1266], ["C", 0.0, 0.8333, 0.1266], ["C", 0.0, 0.3333, 0.1266], ["Si", 0.1667, 0.6667, 0.1687], ["Si", 0.3333, 0.0, 0.1687], ["Si", 0.1667, 0.1667, 0.1687], ["Si", 0.3333, 0.5, 0.1687], ["Si", 0.5, 0.8333, 0.1687], ["Si", 0.5, 0.3333, 0.1687], ["Si", 0.6667, 0.6667, 0.1687], ["Si", 0.8333, 0.0, 0.1687], ["Si", 0.6667, 0.1667, 0.1687], ["Si", 0.8333, 0.5, 0.1687], ["Si", 0.0, 0.8333, 0.1687], ["Si", 0.0, 0.3333, 0.1687], ["C", 1.0, 0.5, 0.1827], ["C", 0.1667, 0.8333, 0.1827], ["C", 0.0, 0.0, 0.1827], ["C", 0.1667, 0.3333, 0.1827], ["C", 0.3333, 0.6667, 0.1827], ["C", 0.3333, 0.1667, 0.1827], ["C", 0.5, 0.5, 0.1827], ["C", 0.6667, 0.8333, 0.1827], ["C", 0.5, 1.0, 0.1827], ["C", 0.6667, 0.3333, 0.1827], ["C", 0.8333, 0.6667, 0.1827], ["C", 0.8333, 0.1667, 0.1827], ["Si", 1.0, 0.5, 0.225], ["Si", 0.1667, 0.8333, 0.225], ["Si", 0.0, 0.0, 0.225], ["Si", 0.1667, 0.3333, 0.225], ["Si", 0.3333, 0.6667, 0.225], ["Si", 0.3333, 0.1667, 0.225], ["Si", 0.5, 0.5, 0.225], ["Si", 0.6667, 0.8333, 0.225], ["Si", 0.5, 1.0, 0.225], ["Si", 0.6667, 0.3333, 0.225], ["Si", 0.8333, 0.6667, 0.225], ["Si", 0.8333, 0.1667, 0.225], ["C", 0.1667, 0.6667, 0.239], ["C", 0.3333, 0.0, 0.239], ["C", 0.1667, 0.1667, 0.239], ["C", 0.3333, 0.5, 0.239], ["C", 0.5, 0.8333, 0.239], ["C", 0.5, 0.3333, 0.239], ["C", 0.6667, 0.6667, 0.239], ["C", 0.8333, 0.0, 0.239], ["C", 0.6667, 0.1667, 0.239], ["C", 0.8333, 0.5, 0.239], ["C", 0.0, 0.8333, 0.239], ["C", 0.0, 0.3333, 0.239], ["H", 0.1667, 0.6667, 0.2629], ["H", 0.3333, 0.0, 0.2629], ["H", 0.1667, 0.1667, 0.2629], ["H", 0.3333, 0.5, 0.2629], ["H", 0.5, 0.8333, 0.2629], ["H", 0.5, 0.3333, 0.2629], ["H", 0.6667, 0.6667, 0.2629], ["H", 0.8333, 0.0, 0.2629], ["H", 0.6667, 0.1667, 0.2629], ["H", 0.8333, 0.5, 0.2629], ["H", 0.0, 0.8333, 0.2629], ["H", 0.0, 0.3333, 0.2629], ["O", 0.4546, 0.1025, 0.9183], ["O", 0.1411, 0.0179, 0.7673], ["O", 0.6321, 0.3781, 0.8551], ["O", 0.8006, 0.0891, 0.7944], ["O", 0.6068, 0.2091, 0.7057], ["Al", 0.8557, 0.0792, 0.8324], ["Si", 0.0285, 0.8678, 0.8937], ["O", 0.3052, 0.1573, 0.6488], ["O", 0.78, 0.6906, 0.8237], ["Al", 0.6974, 0.6816, 0.7877], ["O", 0.6813, 0.8495, 0.6478], ["O", 0.9974, 0.0234, 0.9622], ["O", 0.0881, 0.4126, 0.7029], ["Al", 0.7942, 0.6891, 0.9264], ["O", 0.0619, 0.7092, 0.7999], ["O", 0.269, 0.2779, 0.8016], ["Al", 0.6184, 0.9373, 0.7867], ["O", 0.3451, 0.1429, 0.9637], ["O", 0.8186, 0.2536, 0.7484], ["O", 0.2753, 0.8752, 0.752], ["O", 0.8244, 0.6746, 0.9631], ["O", 0.565, 0.4971, 0.7976], ["Si", 0.4109, 0.1128, 0.8286], ["Al", 0.5309, 0.5066, 0.8965], ["O", 0.0234, 0.5328, 0.9616], ["Al", 0.2096, 0.2466, 0.8395], ["O", 0.9901, 0.5781, 0.7485], ["Al", 0.3726, 0.1349, 0.8869], ["O", 0.2898, 0.6633, 0.7988], ["O", 0.7263, 0.066, 0.6944], ["O", 0.1774, 0.7032, 0.697], ["O", 0.4757, 0.0761, 0.8592], ["O", 0.1733, 0.3291, 0.6491], ["Al", 0.1048, 0.1406, 0.787], ["O", 0.5825, 0.7562, 0.7831], ["O", 0.5972, 0.6516, 0.925], ["O", 0.8557, 0.8989, 0.6935], ["O", 0.4794, 0.357, 0.6935], ["O", 0.1982, 0.3588, 0.8643], ["Al", 0.3809, 0.6155, 0.7684], ["O", 0.3158, 0.1686, 0.8502], ["O", 0.1833, 0.8344, 0.6504], ["O", 0.8586, 0.8408, 0.8993], ["O", 0.0314, 0.1127, 0.8245], ["O", 0.7219, 0.5347, 0.9022], ["Al", 0.1656, 0.4069, 0.899], ["O", 0.9929, 0.8315, 0.8577], ["Al", 0.021, 0.6977, 0.8393], ["Al", 0.2254, 0.3918, 0.726], ["Al", 0.5979, 0.9764, 0.8606], ["O", 0.8369, 0.6965, 0.6506], ["O", 0.3423, 0.5038, 0.6937], ["Al", 0.8427, 0.6029, 0.7395], ["O", 0.1504, 0.3245, 0.9634], ["O", 0.4473, 0.3181, 0.9053], ["Al", 0.1786, 0.4826, 0.6679], ["O", 0.7846, 0.1553, 0.8565], ["Al", 0.4323, 0.3365, 0.7792], ["O", 0.3677, 0.6542, 0.9631], ["Al", 0.1113, 0.6697, 0.9345], ["Al", 0.1807, 0.8826, 0.7827], ["Al", 0.1671, 0.1421, 0.672], ["Al", 0.631, 0.5132, 0.8341], ["Si", 0.4872, 0.5047, 0.6825], ["O", 0.4964, 0.9923, 0.6483], ["O", 0.1837, 0.5146, 0.7531], ["Al", 1.0, 0.1772, 0.9476], ["O", 0.6367, 0.6343, 0.6958], ["Al", 0.8118, 0.0, 0.6688], ["O", 0.5001, 0.9873, 0.9642], ["Al", 0.0928, 0.5643, 0.783], ["Al", 0.2233, 0.0895, 0.7301], ["Al", 0.3496, 0.8001, 0.8283], ["Si", 0.4084, 0.8722, 0.7351], ["Al", 0.3392, 0.965, 0.9429], ["O", 0.4684, 0.4696, 0.9654], ["O", 0.7884, 0.3354, 0.9], ["O", 0.8245, 0.1493, 0.9623], ["O", 0.8252, 0.7234, 0.7613], ["Si", 0.5492, 0.3119, 0.72], ["O", 0.1837, 0.8342, 0.9641], ["O", 0.5914, 0.6065, 0.8629], ["O", 0.4988, 0.5107, 0.6471], ["O", 0.8092, 0.1477, 0.6464], ["Si", 0.9118, 0.248, 0.7751], ["O", 0.1439, 0.5591, 0.9036], ["Al", 0.8219, 0.1969, 0.8948], ["O", 0.3267, 0.6712, 0.6496], ["O", 0.1857, 0.2155, 0.7106], ["Si", 0.4424, 0.5787, 0.9438], ["O", 0.9032, 0.5425, 0.8577], ["O", 0.0006, 0.0403, 0.6493], ["O", 0.4397, 0.7989, 0.8657], ["O", 0.3484, 0.4933, 0.9141], ["O", 0.9087, 0.6908, 0.7026], ["O", 0.4274, 0.9279, 0.7016], ["O", 0.2858, 0.8144, 0.9183], ["O", 0.0353, 0.2137, 0.7626], ["Si", 0.7682, 0.4428, 0.8786], ["O", 0.4092, 0.216, 0.7434], ["Al", 0.4949, 0.2609, 0.9395], ["O", 0.5652, 0.9933, 0.7531], ["Al", 0.1021, 0.5592, 0.7227], ["O", 0.1634, 0.9808, 0.698], ["O", 0.1917, 0.7325, 0.8524], ["O", 1.0, 0.731, 0.9152], ["O", 0.0373, 0.4971, 0.6489], ["O", 0.2955, 0.9505, 0.8144], ["Al", 0.089, 0.7992, 0.6866], ["Al", 0.2756, 0.7232, 0.8856], ["Al", 0.6566, 0.9948, 0.9455], ["O", 0.6796, 0.025, 0.9069], ["O", 0.6636, 0.3006, 0.6491], ["O", 0.6644, 0.8554, 0.9641], ["O", 0.9771, 0.3862, 0.7969], ["O", 0.1813, 0.0112, 0.899], ["O", 0.9975, 0.2401, 0.9107], ["O", 0.3747, 0.4474, 0.755], ["Al", 0.3443, 0.8308, 0.669], ["O", 0.675, 0.441, 0.7384], ["O", 0.6454, 0.3287, 0.9625], ["Si", 0.7987, 0.7363, 0.6838], ["O", 0.4142, 0.7282, 0.7377], ["Al", 0.6868, 0.1255, 0.7266], ["Al", 0.7783, 0.7771, 0.8591], ["Al", 0.6541, 0.1502, 0.6676], ["O", 0.7396, 0.9101, 0.848], ["O", 0.5333, 0.941, 0.8192], ["O", 0.4843, 0.222, 0.8016]]}, "definitions": "The barrier for holes is the channel's valence edge less the insulator's, and that for electrons is the insulator's conduction edge less the channel's. By our own rule, the glass's valence edge passes over one filled level for every 20 anions, which in oxides usually puts it 0.2 to 0.7 eV under the highest, and with nitrogen can put it further. Its conduction edge passes over up to as many empty levels that are spread over fewer than ten atoms.", "run_times": ["r²SCAN and HSE06 on the channel's crystal (8 atoms): 8 s on 16 vCPUs (Intel Xeon).", "melt, quench and vibrations of the glass with PET-MAD, 6 runs (117 atoms): 1,820 to 1,961 s each on 4 vCPUs (AMD EPYC).", "r²SCAN relaxation of the glass in the DFT code, 6 runs (117 atoms): 81 to 266 s each on 16 vCPUs (AMD EPYC).", "levels of the glass in the DFT code, once with HSE06 and twice with dielectric-dependent PBE0, 6 runs (117 atoms): 115 to 319 s each on 16 vCPUs (AMD EPYC).", "melt and quench of the insulator on the channel with PET-MAD, 10 runs (297 atoms): 975 to 6,351 s each on 16 vCPUs (AMD EPYC, Intel Xeon).", "r²SCAN relaxation of the stack in the DFT code, 10 runs (393 atoms): 176 to 672 s each on 16 vCPUs (AMD EPYC, Intel Xeon)."]}